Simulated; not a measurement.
{"formula": "Ni9Sn2Sb", "space_group": "P4/mmm", "property": "plasma frequency and Fermi velocity", "method": {"name": "r²SCAN", "program": "The DFT code and BoltzTraP2 26.3.1", "known_error": "In our tests on 28 metals, its plasma frequencies missed the measured ones by 13% in the median and were mostly too high, most of all in the magnets Fe and FeSn, at 1.7 and 2.6 times the measured."}, "notes": ["BoltzTraP2 interpolated the bands from 140 irreducible k-points. The sums over the Fermi surface are at 300 K, without spin–orbit coupling. The plasma frequency is Drude's, unscreened. All electrons are taken to have one mean free path λ, which isn't calculated. Correlations that make electrons heavier are left out."], "values": {"plasma_frequency_eV": 2.52, "rms_fermi_velocity_1e5_m_per_s": 3.12, "resistivity_times_mean_free_path_1e-16_ohm_m2": 25.3, "lowest_plasma_frequency_eV": 2.22, "highest_plasma_frequency_eV": 2.65, "resistivity_times_mean_free_path_along_best_axis_1e-16_ohm_m2": 22.7, "resistivity_times_mean_free_path_along_worst_axis_1e-16_ohm_m2": 33.0}, "structure": {"cell": {"a": 3.688, "c": 11.066}, "sites": [["Ni", "1a", 0, 0, 0], ["Ni", "2e", 0, 0.5, 0.5], ["Ni", "2g", 0, 0, 0.3319], ["Ni", "4i", 0, 0.5, 0.1653], ["Sn", "2h", 0.5, 0.5, 0.3342], ["Sb", "1c", 0.5, 0.5, 0]], "relaxed_in": "r²SCAN", "starting_structure": "a calculated one from the Alexandria database"}, "ground_state": {"method": "r²SCAN", "program": "dft", "energy_above_hull_meV_per_atom": 7, "magnetic_order": "none"}, "notes_on_the_results": {"notes": ["The plasma frequency is 2.65 eV in the ab plane and 2.22 along c, with a root mean square of 2.52. On their own k-mesh, these sums have 0.31 states per eV and atom at the Fermi level.", "The resistivity times λ is 22.7 × 10⁻¹⁶ Ω m² in the ab plane and 33.0 along c, with a harmonic mean of 25.3."]}, "run_times": {"this_property": ["r²SCAN single point with band energies (12 atoms, 288 k-points, bands at 60 k-points): 24 s on 4 vCPUs (AMD EPYC).", "r²SCAN single point with band energies, 2 runs (12 atoms, 288 k-points): 13 s (bands at 140 k-points) and 17 s (bands at 320 k-points) on 16 vCPUs (AMD EPYC).", "BoltzTraP2, band interpolation and Boltzmann transport, 2 runs (12 atoms, 10 bands): 4 s (60 irreducible k-points) and 4 s (140 irreducible k-points) on 4 vCPUs (AMD EPYC).", "Together these used 10 vCPU-minutes."]}}